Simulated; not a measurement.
{"formula": "Na4H2O", "space_group": "Pbam", "property": "relaxed structure and formation energy", "method": {"name": "r²SCAN", "program": "dft", "known_error": "On compounds other than oxides and halides in our tests, it missed measured formation enthalpies by 0.06 eV per atom and volumes by 1.6% on average. Its competing phases and elements may have used any of our builds. Put on one zero, their energies agreed within 0.13 meV per atom in nine of ten, but about one magnetic run in fifty ended in another state."}, "notes": ["A learned potential took the relaxation's first steps, and DFT finished it. No distortion of lower symmetry was looked for, except any that an order of spins or orbitals brings, so the crystal may be unstable against one.", "The hull is built from a list of measured and predicted phases of these elements, in the same method. Most of those were relaxed by a learned potential and then loosely by DFT, which in a few left the potential's cell as it was.", "The formation energy leaves out zero-point energy, which matters with so much hydrogen.", "A label such as Na1 counts that element's sites, in the structure's order.", "The formation energy is relative to bcc Na, O₂ molecules and H₂ molecules.", "Our list of phases has no other structure of this formula, so none was compared.", "The gap in r²SCAN is typically 20 to 30% too narrow, by our tests."], "structure": {"cell": {"a": 5.863, "b": 10.343, "c": 3.52}, "sites": [["Na", "4g", 0.1666, 0.1945, 0], ["Na", "4h", 0.229, 0.9566, 0.5], ["O", "2a", 0, 0, 0], ["H", "4h", 0.046, 0.68, 0.5]], "relaxed_in": "r²SCAN", "before_relaxation": {"source": "a calculated one from the Alexandria database", "space_group": "Pbam", "cell": {"a": 5.893, "b": 10.624, "c": 3.547}, "sites": [["Na", "4g", 0.1757, 0.1895, 0], ["Na", "4h", 0.2269, 0.9497, 0.5], ["O", "2a", 0, 0, 0], ["H", "4h", 0.0399, 0.6831, 0.5]]}}, "values": {"formation_energy_eV_per_atom": -0.701, "energy_above_hull_meV_per_atom": 45, "cohesive_energy_eV_per_atom": 2.39, "band_gap_eV": 2.67, "gap_is_direct": false, "least_direct_gap_eV": 2.83, "density_g_per_cm3": 1.71, "volume_Å3_per_atom": 15.25, "magnetic_order": "none", "dimensions_of_bonding": 3, "is_polar": false, "nearest_neighbours_Å": {"Na–O": 2.24, "Na–H": 2.33}, "neighbours": {"Na1": "1 O at 2.24 Å and 4 H (2 at 2.44 and 2 at 2.52 Å) [NaOH₄ square pyramid]", "Na2": "2 O at 2.26 Å (O–Na–O 102°) and 2 H at 2.33 and 2.66 Å [NaO₂H₂, with angles of 97, 98, 102 and 126°]", "O": "6 Na (2 at 2.24 and 4 at 2.26 Å)", "H": "6 Na at 2.33 to 2.66 Å"}, "shortest_distances_of_other_pairs_Å": {"Na–Na": 2.83}, "lowest_mixture_of_other_formulas": [{"formula": "NaH", "space_group": "Fm-3m", "share_of_atoms": 0.571, "formation_energy_eV_per_atom": -0.288, "structure_is_from": "the Materials Project"}, {"formula": "Na2O", "space_group": "Fm-3m", "share_of_atoms": 0.429, "formation_energy_eV_per_atom": -1.356, "structure_is_from": "the Materials Project"}], "energy_above_that_mixture_meV_per_atom": 45}, "notes_on_the_results": {"notes": ["Through its 1 O and 4 H, Na1 shares edges with 6 Na, and corners with 13 Na (Na–H/O–Na 85 to 180°). Through its 2 O and 2 H, Na2 shares edges with 4 Na, and corners with 12 Na (Na–H/O–Na 85 to 180°).", "No moments survive from a start with parallel spins.", "The band gap is indirect, from the zone-boundary point k = (0.5, 0, 0) to the zone-boundary point k = (0, 0, 0.5). The least direct gap lies at a point near k = (0.27, 0, 0). Here k is in the reciprocal axes of the conventional cell."]}, "run_times": {"relaxation_and_ground_state": ["The learned potential PET-MAD, first guess at the structure, which DFT may not use (14 atoms): 9 s on 4 vCPUs (AMD EPYC).", "r²SCAN single point, 2 runs (14 atoms): 13 s (180 k-points) and 18 s (48 k-points, spin-polarised) on 4 vCPUs (Intel Xeon).", "r²SCAN relaxation (14 atoms, 48 k-points, 6 steps): 10 s on 4 vCPUs (Intel Xeon).", "r²SCAN single point with band energies (14 atoms, 48 k-points, bands at 84 k-points): 16 s on 16 vCPUs (Intel Xeon).", "r²SCAN single point with band energies, 2 runs (14 atoms, 48 k-points): 14 s (bands at 28 k-points) and 15 s (bands at 7 k-points) on 4 vCPUs (Intel Xeon).", "Together these used 9.5 vCPU-minutes."]}}